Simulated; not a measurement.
{"formula": "VO(PO4)", "space_group": "Cc", "property": "relaxed structure and formation energy", "method": {"name": "r²SCAN", "program": "dft", "known_error": "On oxides and halides in our tests, it missed measured formation enthalpies by 0.07 eV per atom and volumes by 1% on average. Its competing phases and elements may have used any of our builds. Put on one zero, their energies agreed within 0.13 meV per atom in nine of ten, but about one magnetic run in fifty ended in another state."}, "notes": ["A learned potential took the relaxation's first steps, and DFT finished it. No distortion of lower symmetry was looked for, except any that an order of spins or orbitals brings, so the crystal may be unstable against one.", "The hull is built from a list of measured and predicted phases of these elements, in the same method. Most of those were relaxed by a learned potential and then loosely by DFT, which in a few left the potential's cell as it was.", "In our tests the cohesive energies of 22 transition metals missed by 0.4 eV per atom on average, and a compound carries its elements' errors in proportion.", "A label such as O1 counts that element's sites, in the structure's order.", "The formation energy is relative to bcc V, black P (measured enthalpies usually start from red P or else from white P, which lies higher) and O₂ molecules.", "In our tests on thirteen oxides of pentavalent V, the gap in r²SCAN was from 13% narrower than the measured one to 30% wider, and more often wider."], "values": {"formation_energy_eV_per_atom": -2.431, "energy_above_hull_meV_per_atom": 0, "cohesive_energy_eV_per_atom": 5.61, "band_gap_eV": 2.03, "gap_is_direct": false, "least_direct_gap_eV": 2.06, "density_g_per_cm3": 3.29, "volume_Å3_per_atom": 11.69, "magnetic_order": "none", "dimensions_of_bonding": 3, "is_polar": true, "nearest_neighbours_Å": {"P–O": 1.52, "V–O": 1.57}, "neighbours": {"V": "5 O (1 at 1.57 and 4 at 1.86 to 1.89 Å) [VO₅ square pyramid; 1 more O at 2.48 Å]", "P": "4 O (1 at 1.52, 2 at 1.53 and 1 at 1.55 Å)", "O1, O2, O4 and O5": "1 P at 1.52 to 1.55 Å and 1 V at 1.86 to 1.89 Å (P–O–V 137 to 153°)", "O3": "1 V at 1.57 Å"}, "shortest_distances_of_other_pairs_Å": {"V–V": 3.84}, "lowest_mixture_of_other_formulas": [{"formula": "V2(PO4)3", "space_group": "P2_1/c", "share_of_atoms": 0.809, "formation_energy_eV_per_atom": -2.405, "structure_is_from": "the Materials Project"}, {"formula": "V2O5", "space_group": "P4/n", "share_of_atoms": 0.167, "formation_energy_eV_per_atom": -2.478, "structure_is_from": "our own calculations"}, {"formula": "O2", "space_group": "C2/m", "share_of_atoms": 0.024, "formation_energy_eV_per_atom": -0.028, "structure_is_from": "the Materials Project"}], "energy_above_that_mixture_meV_per_atom": -71}, "measured": ["Measured on VOPO4 (phase not stated): formation enthalpy -1658.5 kJ/mol, or -2.4556 eV/atom (298 K).", "Measured on VOPO4 (phase not stated): formation enthalpy -1658.5 kJ/mol (298 K).", "Measured on VPO5 (Pnma): volume 11.87 Å³/atom (diffraction)."], "structure": {"cell": {"a": 7.241, "b": 6.946, "c": 7.253, "beta": 116.2}, "sites": [["V", "4a", 0, 0.2308, 0], ["P", "4a", 0.2084, 0.3753, 0.7094], ["O", "4a", 0.0482, 0.4936, 0.0433], ["O", "4a", 0.0989, 0.2445, 0.7983], ["O", "4a", 0.1932, 0.1548, 0.1932], ["O", "4a", 0.3059, 0.2461, 0.6056], ["O", "4a", 0.3739, 0.4956, 0.8789]], "relaxed_in": "r²SCAN", "before_relaxation": {"source": "a calculated one from the Materials Project", "space_group": "Cc", "cell": {"a": 7.233, "b": 6.939, "c": 7.232, "beta": 116.93}, "sites": [["V", "4a", 0, 0.2326, 0], ["P", "4a", 0.2104, 0.373, 0.7114], ["O", "4a", 0.0494, 0.4961, 0.0426], ["O", "4a", 0.1011, 0.2427, 0.7996], ["O", "4a", 0.2, 0.1589, 0.2005], ["O", "4a", 0.3088, 0.2441, 0.6095], ["O", "4a", 0.3761, 0.4943, 0.8831]]}}, "notes_on_the_results": {"notes": ["Through its 5 O, V shares corners with 4 P. Through its 4 O, P shares corners with 4 V.", "The V₂O₅ in the mixture lies 12 meV per atom below a measured form, which is in space group Pmmn (COD 2020756).", "Another structure of this formula, a measured one (COD 1526138) in space group Pnma, lies 1 meV per atom below the crystal, which counts as a tie, and its volume is about 2% larger.", "The relaxed crystal is itself among the listed phases, one from the Materials Project, and the Materials Project or the COD lists a sample in its space group.", "No moments survive from a start with parallel spins.", "The band gap is indirect, from the zone-boundary point k = (0.5, 0.5, −0.5) to Γ. The least direct gap lies at Γ. Here k is in the reciprocal axes of the conventional cell."]}, "run_times": {"relaxation_and_ground_state": ["r²SCAN single point, 2 runs (14 atoms): 21 s (243 k-points) and 22 s (75 k-points, spin-polarised) on 4 vCPUs (AMD EPYC).", "r²SCAN relaxation (14 atoms, 75 k-points, 8 steps): 14 s on 16 vCPUs (AMD EPYC).", "r²SCAN single point with band energies (14 atoms, 75 k-points, bands at 107 k-points): 8 s on 16 vCPUs (AMD EPYC).", "r²SCAN single point with band energies (14 atoms, 75 k-points, bands at 13 k-points): 12 s on 4 vCPUs (AMD EPYC).", "Together these used 9.5 vCPU-minutes."]}}